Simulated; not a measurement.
{"formula": "Cs2RbH3", "space_group": "I4/mmm", "property": "relaxed structure and formation energy", "method": {"name": "r²SCAN+rVV10", "program": "dft"}, "notes": ["A learned potential took the relaxation's first steps, and DFT finished it. No distortion of lower symmetry was looked for, except any that an order of spins or orbitals brings, so the crystal may be unstable against one.", "The hull is built from a list of measured and predicted phases of these elements, in the same method. Most of those were relaxed by a learned potential and then loosely by DFT, which in a few left the potential's cell as it was.", "The formation energy leaves out zero-point energy, which matters with so much hydrogen.", "A label such as H1 counts that element's sites, in the structure's order.", "The formation energy is relative to bcc Cs, bcc Rb and H₂ molecules.", "Our list of phases has no other structure of this formula, so none was compared.", "The gap in r²SCAN+rVV10 is typically 20 to 30% too narrow, by our tests."], "values": {"formation_energy_eV_per_atom": -0.282, "energy_above_hull_meV_per_atom": 11, "cohesive_energy_eV_per_atom": 1.85, "band_gap_eV": 2.69, "gap_is_direct": true, "least_direct_gap_eV": 2.69, "density_g_per_cm3": 3.32, "volume_Å3_per_atom": 29.53, "magnetic_order": "none", "dimensions_of_bonding": 3, "is_polar": false, "nearest_neighbours_Å": {"Rb–H": 2.97, "Cs–H": 3.1}, "neighbours": {"Cs": "6 H (5 at 3.10 and 1 at 3.19 Å) [CsH₆ octahedron]", "Rb": "6 H (2 at 2.97 and 4 at 3.09 Å) [RbH₆ octahedron]", "H1": "4 Rb at 3.09 Å and 2 Cs at 3.10 Å", "H2": "1 Rb at 2.97 Å and 5 Cs (4 at 3.10 and 1 at 3.19 Å)"}, "lowest_mixture_of_other_formulas": [{"formula": "CsH", "space_group": "Pm-3m", "share_of_atoms": 0.667, "formation_energy_eV_per_atom": -0.3, "structure_is_from": "the Materials Project"}, {"formula": "RbH", "space_group": "Fm-3m", "share_of_atoms": 0.333, "formation_energy_eV_per_atom": -0.279, "structure_is_from": "the Materials Project"}], "energy_above_that_mixture_meV_per_atom": 11}, "structure": {"cell": {"a": 4.375, "c": 18.516}, "sites": [["Cs", "4e", 0, 0, 0.3326], ["Rb", "2a", 0, 0, 0], ["H", "2b", 0, 0, 0.5], ["H", "4e", 0, 0, 0.1604]], "relaxed_in": "r²SCAN+rVV10", "before_relaxation": {"source": "a calculated one, made by putting other elements into a structure from the Materials Project or the Crystallography Open Database and relaxing it with the learned potential PET-OMat", "space_group": "I4/mmm", "cell": {"a": 4.473, "c": 18.955}, "sites": [["Cs", "4e", 0, 0, 0.3349], ["Rb", "2a", 0, 0, 0], ["H", "2b", 0, 0, 0.5], ["H", "4e", 0, 0, 0.1605]]}}, "notes_on_the_results": {"notes": ["The CsH in the mixture lies 7 meV per atom below a measured form, which is in space group Fm-3m (COD 9008622).", "The relaxed crystal is itself among the listed phases, one from Alexandria.", "No moments survive from a start with parallel spins.", "The band gap is direct, at the zone-boundary point k = (0.5, 0, 0.5). Here k is in the reciprocal axes of the conventional cell."], "on_the_method": {"known_error": "On compounds with a large volume per atom in our tests, it missed measured formation enthalpies by 0.06 eV per atom and volumes by 1.7% on average. Its competing phases and elements may have used any of our builds. Put on one zero, their energies agreed within 0.13 meV per atom in nine of ten, but about one magnetic run in fifty ended in another state."}}, "run_times": {"relaxation_and_ground_state": ["r²SCAN+rVV10 single point, 2 runs (6 atoms): 4 s (243 k-points) and 5 s (75 k-points, spin-polarised) on 4 vCPUs.", "r²SCAN+rVV10 relaxation (6 atoms, 75 k-points, 5 steps): 5 s on 4 vCPUs (Intel Xeon).", "r²SCAN+rVV10 single point with band energies, 2 runs (6 atoms, 64 k-points): 6 s (bands at 55 k-points) and 12 s (bands at 18 k-points) on 4 vCPUs (Intel Xeon).", "Together these used 2.1 vCPU-minutes."]}}